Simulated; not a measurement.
{"formula": "ScFe4Si2", "space_group": "Pnnm", "property": "surface energy and work function", "of": {"face": "(0 1 0)", "termination": "half a plane of Sc, with Fe at 0.82 Å beneath it as cut"}, "method": {"name": "r²SCAN on a slab", "program": "dft", "known_error": "In our r²SCAN tests on four faces of Fe and Ni, work functions were 0.25 to 1.0 eV too low, and Fe's mean surface energy matched measurement; other magnets' are untested."}, "notes": ["The slab was started in the crystal's magnetic order, and no other was tried at the face.", "The surface stress is rough: in our test on one face of a metal, it went from 0.8 to 1.9 N/m with the mesh and the thickness.", "The moments are sizes, for each element's outermost atoms, however deep those lie. Each is within a sphere whose radius is about 0.4 of its atom's shortest bond, so a change in that bond at the face changes the value by that alone.", "The cut leaves half of one plane on each side, and a face that ends in a whole plane can have very different values.", "The cut breaks 23.9 Fe–Fe (2.43 to 2.78 Å), 23.9 Sc–Fe (2.95 to 3.26 Å), 11.9 Sc–Si (2.80 to 2.86 Å) and 8.0 Fe–Si (2.38 Å) bonds per nm², for the two new faces together.", "The slab is bare and stoichiometric. A learned potential (PET-OMat) chose its cut and starting positions, from which r²SCAN relaxed it. A reconstruction may have been missed, and no other thickness was tried.", "The remaining notes are on the crystal's structure and ground state.", "r²SCAN puts the magnetic metals Cr, Fe and Co too low in energy beside many of their compounds, so one that has been made can seem unstable, most of all where that element is among its competing phases.", "r²SCAN can give a metal moments that are too large, or that the real one lacks, and can choose the wrong order."], "structure": {"cell": {"a": 6.451, "b": 7.336, "c": 3.899}, "sites": [["Sc", "2a", 0, 0, 0], ["Fe", "4g", 0.1512, 0.3887, 0], ["Fe", "4g", 0.423, 0.151, 0], ["Si", "4g", 0.2641, 0.697, 0]], "relaxed_in": "r²SCAN", "starting_structure": "a calculated one from the Materials Project", "slab": {"atoms": 56, "thickness_A": 14.7, "surface_cell": {"a": 3.9, "b": 12.9, "gamma": 90.0}}}, "values": {"surface_energy_J_per_m2": 2.18, "work_function_eV": 3.76, "tensile_surface_stress_averaged_over_directions_N_per_m": 0.4, "outer_atoms_move_out_from_slab_middle_A": {"Sc": -0.24}, "moment_within_spheres_of_topmost_atoms_μB": {"Fe": 2.82}, "their_moment_within_spheres_in_the_crystal_μB": {"Fe": 2.43}}, "ground_state": {"method": "r²SCAN", "program": "dft", "energy_above_hull_meV_per_atom": 21, "magnetic_order": "antiferromagnetic"}, "notes_on_the_results": {"notes": ["Another cut of this face gives 2.19 J/m², as the mean of its two sides.", "The remaining notes are on the crystal's structure and ground state.", "The crystal's relaxation began in space group P4_2/mnm with 14 atoms in the primitive cell, and didn't keep that symmetry."]}, "run_times": {"this_property": ["The learned potential PET-OMat, first guess at the structure, which DFT may not use (14 atoms): 11 s on 4 vCPUs (AMD EPYC).", "The learned potential PET-OMat, screening and relaxations of candidate slabs, 3 runs (at most 96 atoms): from 58 s (1 face) to 3.3 min (14 faces) on 16 vCPUs, summing to 5.3 min.", "r²SCAN relaxation in a fixed cell, 5 runs (spin-polarised, cell with vacuum): from 2.0 min (28 atoms, 50 k-points, 6 steps) to 5.7 min (56 atoms, 30 k-points, 8 steps) on 16 vCPUs (AMD EPYC), summing to 18 min.", "r²SCAN single point, 10 runs (spin-polarised): from 48 s (14 atoms, 1,134 k-points) to 4.5 min (56 atoms, 70 k-points, cell with vacuum) on 16 vCPUs (AMD EPYC), summing to 23 min.", "Together these used 12 vCPU-hours.", "These runs were for 5 cuts of its faces together."]}}